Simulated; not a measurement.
{"formula": "Tl3La2PuS6", "space_group": "C2/m", "property": "band gap", "method": {"name": "HSE06, without phonons or spin–orbit coupling", "program": "dft", "known_error": "We have no test on such magnets, and in our tests on four magnetic dioxides of actinides HSE06 missed the measured gap by 0.3 eV on average."}, "notes": ["Whether the gap is direct is judged in the zone of the magnetic cell, which is twice as large as the crystal's primitive cell and folds its bands.", "Spin–orbit coupling, which is left out, splits a partly filled f shell, and may change this gap markedly.", "The remaining notes are on the crystal's structure and ground state.", "A partly filled 5f shell has several states in r²SCAN, and a calculation can end in one that is up to 0.1 eV per atom above the lowest, with another gap and another ranking of the magnetic orders.", "r²SCAN puts the filled 5f levels of plutonium too high and the empty ones too low, so the real gap may be much wider than r²SCAN's.", "r²SCAN+rVV10 can choose the wrong magnetic order, or give one to a crystal that really has none."], "caution": "The crystal's structure or ground state is in some doubt; see the notes after the results.", "values": {"band_gap_eV": 2.59, "gap_type": "indirect", "least_direct_gap_eV": 2.65, "band_gap_with_spin_orbit_eV": null}, "structure": {"cell": {"a": 7.298, "b": 12.599, "c": 7.747, "beta": 108.23}, "sites": [["Tl", "2a", 0, 0, 0], ["Tl", "4g", 0, 0.3326, 0], ["La", "4h", 0, 0.1665, 0.5], ["Pu", "2d", 0, 0.5, 0.5], ["S", "4i", 0.2442, 0, 0.7082], ["S", "8j", 0.231, 0.3377, 0.7053]], "relaxed_in": "r²SCAN+rVV10", "starting_structure": "a calculated one from the Alexandria database"}, "ground_state": {"method": "r²SCAN+rVV10", "program": "dft", "energy_above_hull_meV_per_atom": 9, "band_gap_eV": 0.97, "band_gap_with_spin_orbit_eV": 0.82, "magnetic_order": "antiferromagnetic"}, "notes_on_the_results": {"notes": ["HSE06 with spin–orbit coupling isn't set up here for magnets. The change that the coupling makes in r²SCAN+rVV10 would leave a gap of 2.45 eV, but what it does to this partly filled shell there needn't hold in HSE06.", "The remaining notes are on the crystal's structure and ground state.", "The ground state's moments on plutonium are the spins alone, without the orbital moments that spin–orbit coupling brings. The real moments on plutonium, and their order, may be quite different, or they may vanish."]}, "run_times": {"this_property": ["HSE06 single point with band energies, 2 runs (24 atoms, 18 k-points, bands at 7 k-points, spin-polarised): 67 min to 2.6 h each on 32 vCPUs (Intel Xeon).", "PBEsol+U single point, 2 runs (24 atoms, 4 k-points, spin-polarised): 30 to 70 s each on 4 vCPUs (Intel Xeon).", "PBEsol+U search for the lowest filling of the orbitals (24 atoms, 4 k-points, spin-polarised, light settings): 2.7 min on 4 vCPUs (AMD EPYC).", "Together these used 121 vCPU-hours."]}}